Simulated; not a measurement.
{"film": "amorphous In–Zn oxide (In:Zn = 2:1)", "defect": "two H in an oxygen vacancy", "method": "Plane-wave PAW DFT in VASP 6.6.1, with the potentials In_d, Ga_d_GW, Zn, O and H, at 450 eV, in a periodic amorphous cell of about 72 metal atoms, made self-consistent at the one k-point (¼, ¼, ¼). Each run begins with a rough one in PBEsol, which in a charged cell gives a BRMIX warning, as it starts from neutral atoms. Every run is a single point at a structure that r²SCAN relaxed in our DFT code, in a cell that a learned potential had quenched. A defect's structure is a minimum from a search about one site. It needn't be the lowest there, nor its charge the stable one. The cell has one defect for about 100 O, and a uniform background cancels any charge. Its O are matched to the perfect film's by the least movement, which also names any vacant site, and a distance from the defect is from the nearest of that site and its H. r²SCAN and LAK are meta-GGAs, and HSE06 is a screened hybrid. A shift is a core electron's binding energy, as XPS sees it, less its element's mean in the perfect cell. An initial-state shift has no hole, and is that of the depth of r²SCAN's 1s level, for the metals too. A shift with the hole comes from the cost in total energy of taking an electron from one atom's O 1s, In 3d, Ga 2p or Zn 2p shell and out of the cell, while the valence electrons relax, without spin, and the atoms and the other core electrons are held. That cost less the 1s level's depth is set against its mean over eight O, or two atoms of that metal, drawn at random from the perfect cell, and the difference is added to the initial-state shift. A defect's cell is aligned with the perfect one on the levels of the half of the atoms that lie furthest from the defect. The atoms described are any hydroxyl's O, the nearest metal to any H on metal and, where electrons are trapped, the nearby metal or pair of metals whose spheres gain most s electrons in r²SCAN. Beside an H, those must also match the metals that hold the electrons in our DFT code. If that leaves no O or no metal, the most changed one is added, which is that within 4 Å whose 1s level the defect moves most, up or down. In, Ga and Zn count as bonded to O within 2.65, 2.35 and 2.5 Å, and to H within 2.45, 2.2 and 2.25, and H to O within 1.3.", "film's_making": "The film is modelled by 8 cubic, periodic and stoichiometric cells of 168 atoms, with no surface and no hydrogen of their own. A learned potential cooled each from a melt, at 30 K/ps from 1,900 to 700 K, at no pressure. Most compositions were cooled more slowly, but those like this one then tend to crystallise. r²SCAN relaxed the cells to zero pressure, though a cube keeps a shear stress of about 1 GPa, and aged them: it put a vacancy (neutral, and +2) or a proton at each O, or a hydride beside each metal atom, relaxed, undid that and relaxed again, and kept any form that was over 0.04 eV lower with no O–O or metal–metal bond. A wider search can still find lower ones. A sputtered or ALD film isn't made so, and its structure may differ.", "known_errors": "An initial-state shift can have the wrong sign beside a defect: in our first 450 or so defects, r²SCAN's hole added 0.4 to 1.0 eV at a hydroxyl, and took 0.3 to 1.0 eV from a metal with trapped electrons, 0.2 ± 0.1 from a hydride's metal and 0.1 ± 0.2 from an O beside a vacancy. Beside a charged defect that was alone, with no free carriers, the shifts would be roughly 0.2 eV higher for each positive charge and lower for each negative one, which can be 100% of them, and that isn't added. The few drawn atoms leave the zero of the shifts with a hole unsure by about 0.04 eV, or 8% of a shift of 0.5 eV. In five defects' cells, a cutoff of 600 eV or four k-points moved r²SCAN's shifts by at most 0.01 eV, or 2% of their mean size. Between gases, such shifts were within about 5% of those of PySCF with all electrons, though each metal had only two or three gases. No larger cell was tried, and no second code has repeated a film.", "lab_check": "Against hydroxyls' measured O 1s shifts in eight crystalline hydroxides and oxyhydroxides, r²SCAN's were 14% (0.16 eV) off on average, mostly too small, which passes our bar of 25%. LAK's and HSE06's were 12% off. In amorphous InGaZnO₄, ZnGa₂O₄ and ZnAl₂O₄, seven separations of O 1s from a metal's line, less the same in that metal's own oxide, were 92% (0.23 eV) off in r²SCAN, which misses that bar, though the sources themselves scatter by 0.1 to 0.3 eV. The shifts of metal–metal bonds in GaSe and InSe had the right sign and were 33% too small, but are too few for a test. No shift at a vacancy or a hydride was checked.", "series": "XPS shifts: pairs of H in oxygen vacancies in amorphous In–Zn oxide (In:Zn = 2:1)", "cell": {"name": "cell 7, site 147", "atoms_with_no_defect": "In48 Zn24 O96", "side_Å": 13.01, "film's_density_g/cm³": 6.48}, "charge": "0", "hydrogen_is": "two H on metals", "metals_about_the_vacant_site_in_the_perfect_film": "In3Zn", "atoms_within_4_Å_of_the_defect_or_described_below,_by_their_numbers_in_this_cell,_xyz_in_Å": "the vacant site: -2.21 1.07 0.29; H 167: 0.00 0.00 0.00; H 168: -2.16 1.36 0.38; In 13: 1.29 -0.73 -1.10; In 11: -1.31 -0.65 1.13; In 9: -3.73 1.85 1.27; O 156: -2.40 -1.01 -0.64; In 8: -1.91 0.41 -2.04; Zn 63: -0.63 2.33 2.04; O 74: -3.27 -0.49 1.95; O 89: 0.42 2.47 0.51; O 140: 2.54 0.10 0.45; O 107: -2.48 2.51 2.81; O 163: 0.11 -0.09 -2.74; O 100: -3.84 3.53 0.01; O 132: -1.00 2.39 -2.01; O 126: -0.61 0.49 2.83; O 79: -5.25 0.88 0.18; O 134: 1.02 -2.76 -0.83; O 162: -3.61 1.57 -2.39; O 154: -0.60 -2.49 1.77; In 44: -2.86 3.50 -1.85; In 1: 2.38 2.14 0.93; In 12: -4.99 -1.17 0.72; Zn 67: -2.35 0.95 4.03; In 19: 2.96 -0.68 2.35; O 127: 3.24 -0.56 -2.06; In 21: 0.40 3.89 -1.05; O 125: -1.47 4.92 -1.04", "atoms": [{"line": "O 1s of atom 154", "is": "the most changed O within 4 Å", "neighbours_(and_how_many_O_each_metal_has)": "Zn at 1.90 Å (4 O), In at 2.07 Å (4 O), In at 2.10 Å (6 O)", "from_the_defect_Å": 3.11, "in_the_perfect_film": "Zn at 1.94 Å (4 O), In at 2.15 Å (5 O), In at 2.21 Å (6 O), In at 2.50 Å (5 O)", "moved_from_there_Å": 0.46, "initial-state_shift_in_r²SCAN_eV": -0.42, "of_which_the_change_from_the_perfect_film_eV": -0.56, "shift_with_the_hole_eV": {"r²SCAN": -0.3, "LAK": -0.29, "HSE06": -0.35}}, {"line": "In 3d of atom 13", "is": "the nearest metal to an H on metal", "neighbours": "O at 2.07, 2.12, 2.15 and 2.18 Å; H at 1.84 Å; nearest metal Zn at 3.23 Å", "from_the_defect_Å": 1.84, "in_the_perfect_film": "O at 2.06, 2.08, 2.09, 2.24 and 2.30 Å; nearest metal Zn at 3.07 Å", "moved_from_there_Å": 0.25, "initial-state_shift_in_r²SCAN_eV": 0.23, "of_which_the_change_from_the_perfect_film_eV": 0.07, "shift_with_the_hole_eV": {"r²SCAN": 0.06, "LAK": 0.05, "HSE06": 0.09}}, {"line": "In 3d of atom 9", "is": "the nearest metal to an H on metal", "neighbours": "O at 2.09, 2.10, 2.11, 2.17 and 2.48 Å; H at 1.87 Å; nearest metal Zn at 3.21 Å", "from_the_defect_Å": 1.87, "in_the_perfect_film": "O at 2.08, 2.08, 2.09, 2.11 and 2.15 Å; nearest metal Zn at 3.16 Å", "moved_from_there_Å": 0.2, "initial-state_shift_in_r²SCAN_eV": -0.45, "of_which_the_change_from_the_perfect_film_eV": 0.12, "shift_with_the_hole_eV": {"r²SCAN": -0.55, "LAK": -0.59, "HSE06": -0.57}}], "other_atoms_within_4_Å": {"columns": "the atom (and its neighbours), its distance from the defect in Å, its initial-state shift in r²SCAN, and the change in that from the perfect film, in eV", "rows": ["In 11 (4 O and 2 H, was 5 O) 1.85 -0.30 0.06", "O 156 (In3, was In4) 2.29 -0.48 -0.39", "In 8 (5 O, was 6 O) 2.44 -0.08 0.09", "Zn 63 (4 O, was 5 O) 2.46 -0.14 0.12", "O 74 (In4, was In3) 2.52 0.02 0.01", "O 89 (In2Zn) 2.55 -0.58 0.12", "O 140 (In4, was In3) 2.58 0.17 0.09", "O 107 (In2Zn2) 2.71 0.02 -0.11", "O 163 (In3Zn) 2.74 0.31 0.08", "O 100 (In3) 2.77 -0.17 -0.07", "O 132 (In4) 2.85 -0.12 0.09", "O 126 (In2Zn2) 2.94 -0.12 -0.04", "O 79 (In4) 3.05 0.15 -0.12", "O 134 (In3Zn) 3.06 -0.35 -0.02", "O 162 (In4) 3.06 -0.04 0.04", "In 44 (5 O) 3.17 -0.09 -0.10", "In 1 (5 O) 3.34 0.03 0.02", "In 12 (5 O) 3.60 -0.11 0.04", "Zn 67 (4 O) 3.67 0.24 0.07", "In 19 (6 O) 3.84 0.45 0.22", "O 127 (In4) 3.88 0.50 -0.01", "In 21 (6 O, was 5 O) 3.88 -0.21 0.04", "O 125 (In3) 3.90 -0.15 -0.10"]}, "initial-state_shifts_in_r²SCAN_of_the_cell's_95_O": {"mean_change_from_the_perfect_film_of_the_15_within_4_Å_eV": -0.07, "greatest_eV": {"here": 0.78, "at_the_same_sites_in_the_perfect_film": 0.89}, "number_over_+0.8_eV": {"here": 0, "at_the_same_sites_in_the_perfect_film": 1}}, "mean_seconds_for_one_hole_on_16_vCPUs,_with_the_last_two_starting_from_r²SCAN's_orbitals": {"the start in PBEsol": 213, "r²SCAN": 393, "LAK": 410, "HSE06": 1989}, "run_times": ["r²SCAN ground state, with core levels and field gradients, in VASP, 2 runs (168 to 169 atoms): 639 to 820 s each on 16 vCPUs (AMD EPYC).", "single points with a core hole in r²SCAN, then LAK, then HSE06, in VASP, 3 runs (169 atoms): 2,627 to 3,493 s each on 16 vCPUs (Intel Xeon).", "LAK ground state, with core levels and field gradients, in VASP (169 atoms): 854 s on 16 vCPUs (AMD EPYC).", "HSE06 ground state, with core levels and field gradients, in VASP (169 atoms): 3,455 s on 16 vCPUs (AMD EPYC)."]}